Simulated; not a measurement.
{"formula": "Ca2RhIr3P4", "space_group": "P-4m2", "property": "electric field gradients and quadrupole couplings", "method": {"name": "r²SCAN", "program": "our DFT code", "known_error": "These runs use's own PAW data, which differ from the ground state's."}, "notes": ["The gradients are for atoms at rest. Vzz is the tensor's principal value of largest size. A coupling is the size of eQVzz/h, for the isotope's tabulated quadrupole moment Q (Stone, IAEA, INDC(NDS)-0833, 2021). A site's number counts its element's sites in the structure's order.", "Spin–orbit coupling is left out, which can move the gradients at and beside Ir. In our tests it moved some heavy elements' by next to nothing, and Bi's in Bi₂Se₃ by over half."], "caution": "Some of these results are doubtful; see the notes after them.", "values": {"sites": {"Ca": {"Vzz_1e21_V_per_m2": 0.56, "asymmetry": 0.47, "isotope": "43Ca", "quadrupole_coupling_size_MHz": 0.552, "highest_NQR_line_MHz": 0.116}, "Rh": {"Vzz_1e21_V_per_m2": -4.05, "asymmetry": 0.0}, "Ir1": {"Vzz_1e21_V_per_m2": -4.47, "asymmetry": 0.0, "Vzz_axis": "along c", "isotope": "191Ir", "quadrupole_coupling_size_MHz": 88.2, "highest_NQR_line_MHz": 44.1}, "Ir2": {"Vzz_1e21_V_per_m2": -5.35, "asymmetry": 0.07, "Vzz_axis": "along c (towards a neighbouring P)", "isotope": "191Ir", "quadrupole_coupling_size_MHz": 106, "highest_NQR_line_MHz": 52.8}, "P1": {"Vzz_1e21_V_per_m2": -3.19, "asymmetry": 0.0}, "P2": {"Vzz_1e21_V_per_m2": -3.08, "asymmetry": 0.0}, "P3": {"Vzz_1e21_V_per_m2": -2.1, "asymmetry": 0.22}}}, "structure": {"cell": {"a": 4.117, "c": 9.52}, "sites": [["Ca", "2g", 0, 0.5, 0.2596], ["Rh", "1a", 0, 0, 0], ["Ir", "1b", 0.5, 0.5, 0], ["Ir", "2g", 0, 0.5, 0.6171], ["P", "1c", 0.5, 0.5, 0.5], ["P", "1d", 0, 0, 0.5], ["P", "2g", 0, 0.5, 0.8631]], "relaxed_in": "r²SCAN", "starting_structure": "a calculated one from the Alexandria database"}, "ground_state": {"method": "r²SCAN", "program": "our DFT code", "energy_above_hull_meV_per_atom": 77, "magnetic_order": "none"}, "repeats": [{"of": "a calculation of field gradients", "report": ["Electric field gradients at Ir, by VASP in r²SCAN, for the crystal at rest. Vzz is the tensor's principal value of largest size, in 10²¹ V/m², and η its asymmetry. C_Q is the size of eQVzz/h, for ¹⁹¹Ir, which has spin 3/2 and Q = +816 mb. Every atom is held where it was in our DFT code's calculation of the field gradients.", "Ir1: Vzz = +3.11 along c and η = 0, so ¹⁹¹Ir has C_Q = 61.4 MHz and its NQR line at 30.7 MHz.", "Ir2: Vzz = −4.30 along c (towards a neighbouring P) and η = 0.00, so ¹⁹¹Ir has C_Q = 84.9 MHz and its NQR line at 42.4 MHz.", "Of these sites Ir2 counts, since its gradient is the largest.", "Vzz at other sites: Ca +0.54, Rh −2.98, P1 −3.02, P2 −2.92, P3 −2.07.", "Spin–orbit coupling is left out, which can move the gradients at and beside Ir.", "The number of sites follows from the structure, which the repeat holds, so it isn't checked.", "In our repeats of about 150 crystals, VASP's gradients of over 10²¹ V/m² at Os to Hg differed in size from those of our DFT code by a median 19%, and were the larger four times in five."]}], "notes_on_the_results": {"notes": ["By Löwdin's projections in our DFT code, Ir1's d orbitals hold 8.08 electrons, and dxy + dx²−y² − (dxz + dyz)/2 − dz² is −0.20, with z along the axis of Vzz; Ir2's d orbitals hold 8.06 electrons, and dxy + dx²−y² − (dxz + dyz)/2 − dz² is −0.14, with z along the axis of Vzz. These counts move charge from anions to cations, so they compare only between sites with like neighbours, and to about 0.03 electron. A positive imbalance makes Vzz more positive, but uneven p orbitals, which aren't counted, often outweigh it.", "The gradient at Ir1 and Ir2 is less sure than the known error says.", "At Ca, Rh, P1, P2 and P3, a coarser mesh of k-points may change the gradient by up to a quarter, or by 0.04 × 10²¹ V/m² where it is small."]}, "run_times": {"this_property": ["Our DFT code, r²SCAN single point with electric field gradients (10 atoms, 2,352 k-points): 1.8 min on 4 vCPUs (Intel Xeon).", "Our DFT code, r²SCAN single point with electric field gradients on a coarser k-mesh as a check (10 atoms, 1,152 k-points): 86 s on 4 vCPUs (Intel Xeon).", "Our DFT code, r²SCAN single point (10 atoms, 576 k-points): 34 s on 4 vCPUs (AMD EPYC).", "Together these used 15 vCPU-minutes."]}}